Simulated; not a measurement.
{"formula": "AlVO4", "space_group": "I-4", "property": "surface energy and band edges", "of": {"face": "(1 0 1)", "terminations": ["Al, with O at 0.38 Å beneath it as cut", "O, with V at 1.68 Å beneath it as cut"]}, "method": {"name": "r²SCAN on a slab", "program": "dft"}, "notes": ["The cut breaks 3.7 Al–O (1.75 Å) bonds per nm², for the two new faces together.", "The slab's two sides differ, so its energy and stress are their means, and any pair of numbers is in the order of the terminations.", "The slab is bare and stoichiometric. A learned potential (PET-OMat) chose its cut.", "The remaining notes are on the crystal's structure and ground state.", "In our tests on thirteen oxides of pentavalent V, the gap in r²SCAN was from 13% narrower than the measured one to 30% wider, and more often wider."], "caution": "Some of these results are doubtful; see the notes after them.", "values": {"mean_surface_energy_J_per_m2": null, "ionisation_energy_eV": null, "electron_affinity_eV": null}, "structure": {"cell": {"a": 5.547, "c": 7.937}, "sites": [["Al", "2a", 0, 0, 0], ["V", "2c", 0, 0.5, 0.25], ["O", "8g", 0.0438, 0.2536, 0.1267]], "relaxed_in": "r²SCAN", "starting_structure": "a calculated one from the Open Quantum Materials Database", "slab": {"atoms": 30, "thickness_A": 22.7, "surface_cell": {"a": 5.55, "b": 5.58, "gamma": 119.8}}}, "ground_state": {"method": "r²SCAN", "program": "dft", "energy_above_hull_meV_per_atom": 40, "magnetic_order": "none"}, "notes_on_the_results": {"notes": ["As cut, the slab has an electric field inside, from a polar cut or from charge that passes between its sides, and it wasn't relaxed. Another termination of this face needn't have one. Such a field tilts a slab's levels, and makes its energy depend on its thickness. So its figures are unreliable, and none is given as a value.", "The remaining notes are on the crystal's structure and ground state.", "The crystal's relaxation moved far from the starting structure.", "The crystal lies 40 meV per atom above another structure of this formula, one from the Materials Project in space group P-1."], "on_the_method": {"known_error": "None applies, since it gives no value."}}, "run_times": {"this_property": ["The learned potential PET-OMat, first guess at the structure, which DFT may not use (6 atoms): 14 s on 4 vCPUs (AMD EPYC).", "The learned potential PET-OMat, screening and relaxations of candidate slabs, 5 runs (at most 128 atoms): from 65 s (1 face) to 8.6 min (12 faces) on 16 vCPUs, summing to 17 min.", "r²SCAN single point, 14 runs: from 15 s (42 atoms, 12 k-points, cell with vacuum) to 7.2 min (96 atoms, 30 k-points, cell with vacuum) on 16 vCPUs, summing to 22 min.", "r²SCAN single point, 10 runs: from 9 s (12 atoms, 66 k-points) to 1.7 min (6 atoms, 1,500 k-points) on 4 vCPUs (Intel Xeon), summing to 5.7 min.", "r²SCAN relaxation in a fixed cell, 6 runs (9 k-points, cell with vacuum): from 37 s (42 atoms, 6 steps) to 2.0 min (48 atoms, 11 steps) on 16 vCPUs (Intel Xeon), summing to 7.1 min.", "r²SCAN single point with band energies, 3 runs (cell with vacuum): from 64 s (42 atoms, 12 k-points, bands at 22 k-points) to 1.9 min (42 atoms, 12 k-points, bands at 29 k-points) on 16 vCPUs (Intel Xeon), summing to 4.6 min.", "r²SCAN single point with band energies (6 atoms, 4×4×4 k-mesh, bands at 1 k-point): 7 s on 4 vCPUs (Intel Xeon).", "HSE06 single point with band energies (6 atoms, 4×4×4 k-mesh, bands at 1 k-point): 14 s on 16 vCPUs (AMD EPYC).", "HSE06 single point, 2 runs (30 atoms, 6 k-points, cell with vacuum): 84 to 91 s each on 16 vCPUs (Intel Xeon).", "Together these used 15 vCPU-hours.", "These runs were for 6 cuts of its faces together."]}}